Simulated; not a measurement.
{"formula": "SrPt3P", "space_group": "Cmcm", "property": "relaxed structure and formation energy", "method": {"name": "r²SCAN", "program": "our DFT code", "known_error": "On compounds other than oxides and halides in our tests, it missed measured formation enthalpies by 0.06 eV per atom and volumes by 1.6% on average. Its competing phases and elements may have used any of our builds. Put on one zero, their energies agreed within 0.13 meV per atom in nine of ten, but about one magnetic run in fifty ended in another state."}, "notes": ["A learned potential took the relaxation's first steps, and DFT finished it. No distortion of lower symmetry was looked for, except any that an order of spins or orbitals brings, so the crystal may be unstable against one.", "The values with spin–orbit coupling rest on a further run, with no atom moved. All the others leave it out. In our tests on six compounds, our DFT code and VASP differed by 0.01 eV per atom on average in the coupling's effect on the formation energy.", "The hull is built from a list of measured and predicted phases of these elements, in the same method. Most of those were relaxed by a learned potential and then loosely by DFT, which in a few left the potential's cell as it was.", "In our tests the cohesive energies of 22 transition metals missed by 0.4 eV per atom on average, and a compound carries its elements' errors in proportion.", "The states at the Fermi level are averaged over about 0.1 eV.", "A label such as Pt1 counts that element's sites, in the structure's order.", "The formation energy is relative to fcc Sr (ferromagnetic in r²SCAN, unlike the real metal; the moments lower that metal by about 8 meV per Sr atom), fcc Pt and black P (measured enthalpies usually start from red P or else from white P, which lies higher)."], "values": {"formation_energy_eV_per_atom": -0.904, "energy_above_hull_meV_per_atom": 33, "cohesive_energy_eV_per_atom": 5.35, "band_gap_eV": 0.0, "states_at_fermi_level_per_eV_per_atom": 0.45, "unenhanced_sommerfeld_coefficient_mJ_per_K2_per_mol_of_atoms": 1.07, "density_g_per_cm3": 12.7, "volume_Å3_per_atom": 18.4, "magnetic_order": "none", "formation_energy_with_spin_orbit_eV_per_atom": -0.864, "band_gap_with_spin_orbit_eV": 0.0, "states_at_fermi_level_with_spin_orbit_per_eV_per_atom": 0.45, "dimensions_of_bonding": 3, "is_polar": false, "nearest_neighbours_Å": {"Pt–P": 2.24, "Sr–Pt": 2.94}, "neighbours": {"Sr": "12 Pt at 2.94 to 3.40 Å and 4 P (2 at 3.26 and 2 at 3.36 Å) [1 more P at 3.79 Å]", "Pt1": "1 P at 2.24 Å, 4 Pt at 2.85 Å and 4 Sr (2 at 2.94 and 2 at 3.10 Å)", "Pt2": "2 P at 2.38 Å (105° apart), 6 Pt at 2.82 to 3.01 Å and 4 Sr (2 at 3.37 and 2 at 3.40 Å)", "P": "5 Pt (1 at 2.24 and 4 at 2.38 Å) and 4 Sr (2 at 3.26 and 2 at 3.36 Å)"}, "lowest_mixture_of_other_formulas": [{"formula": "Sr2Pt8P", "space_group": "Amm2", "share_of_atoms": 0.4, "formation_energy_eV_per_atom": -0.791, "structure_is_by_analogy": true}, {"formula": "SrPt6P2", "space_group": "Pa-3", "share_of_atoms": 0.327, "formation_energy_eV_per_atom": -0.749, "structure_is_from": "the Materials Project"}, {"formula": "SrPtP", "space_group": "P2_13", "share_of_atoms": 0.273, "formation_energy_eV_per_atom": -1.261, "structure_is_by_analogy": true}], "energy_above_that_mixture_meV_per_atom": 2}, "measured": ["Measured on SrPt3P (P4/nmm): Sommerfeld coefficient 2.54 mJ/(K²·mol of atoms) (polycrystal, specific heat).", "Measured on SrPt3P (P4/nmm): band gap 0 eV (a metal, no gap)."], "structure": {"cell": {"a": 5.721, "b": 10.698, "c": 6.012}, "sites": [["Sr", "4c", 0, 0.2471, 0.25], ["Pt", "4c", 0, 0.6837, 0.25], ["Pt", "8e", 0.2534, 0, 0], ["P", "4c", 0, 0.8932, 0.25]], "relaxed_in": "r²SCAN", "before_relaxation": {"source": "a calculated one from the Alexandria database", "space_group": "Cmcm", "cell": {"a": 5.763, "b": 10.767, "c": 6.059}, "sites": [["Sr", "4c", 0, 0.2476, 0.25], ["Pt", "4c", 0, 0.6833, 0.25], ["Pt", "8e", 0.2537, 0, 0], ["P", "4c", 0, 0.8932, 0.25]]}}, "notes_on_the_results": {"notes": ["Through its 4 P, Sr shares edges with 4 Sr, and corners with 4 Sr (Sr–P–Sr 123 to 127°). That count leaves out Pt.", "The crystal lies 33 meV per atom above another structure of this formula, one from our own calculations in space group P4/nmm. That structure has a formation energy of −0.937 eV per atom and 18.4 Å³ per atom, and is listed with 10 atoms in its primitive cell. On its own mesh of k-points, that structure's gap is zero in r²SCAN.", "The relaxed crystal is itself among the listed phases, one from Alexandria.", "No lower state came from starting with parallel spins."]}, "run_times": {"relaxation_and_ground_state": ["The learned potential PET-MAD, first guess at the structure, which DFT may not use (10 atoms): 11 s on 4 vCPUs (AMD EPYC).", "Our DFT code, r²SCAN single point, 5 runs (10 atoms): from 22 s to 38 s (both of those: 180 k-points, spin-polarised, light settings) on 4 vCPUs (Intel Xeon), summing to 2.3 min.", "Our DFT code, r²SCAN relaxation (10 atoms, 200 k-points, 8 steps): 17 s on 16 vCPUs (Intel Xeon).", "Our DFT code, r²SCAN single point with band energies (10 atoms, 300 k-points, bands at 207 k-points): 24 s on 16 vCPUs (Intel Xeon).", "Our DFT code, r²SCAN single point with density of states (10 atoms, 90 k-points, 720-point k-mesh for the density of states): 16 s on 16 vCPUs (Intel Xeon).", "Our DFT code, r²SCAN+SOC single point with density of states (10 atoms, 90 k-points, 720-point k-mesh for the density of states): 40 s on 16 vCPUs (Intel Xeon).", "Together these used 36 vCPU-minutes."]}}